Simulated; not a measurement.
{"formula": "Ca3ThPu2N6", "space_group": "C2/m", "property": "Bader charges", "method": {"name": "r²SCAN, with Bader's analysis of the density", "program": "our DFT code", "known_error": "In our tests on over 100 crystals, our DFT code's and VASP's mean charges of an element differed by 0.01 e in the median, and by about 0.3 e at most, in perchlorates, where our DFT code's match a calculation with all the electrons."}, "notes": ["Sites are numbered by element in the order of the structure's list, and are given only where an element's atoms differ by 0.05 e or more.", "A Bader charge is not an oxidation state: in a salt it's usually smaller, and in an alloy it also counts how the atoms share the space.", "Our own script averages the atoms' charges, and gives any maximum of the density on a bond between two like atoms of a non-metal or metalloid to those atoms.", "The values leave out spin–orbit coupling.", "The remaining notes are on the crystal's structure and ground state.", "A partly filled 5f shell has several states in r²SCAN, and a calculation can end in one that is up to 0.1 eV per atom above the lowest, with another gap and another ranking of the magnetic orders.", "r²SCAN puts the filled 5f levels of plutonium too high and the empty ones too low, so the real gap may be much wider than r²SCAN's.", "r²SCAN can choose the wrong magnetic order, or give one to a crystal that really has none."], "caution": "The crystal's structure or ground state is in some doubt; see the notes after the results.", "structure": {"cell": {"a": 15.427, "b": 3.555, "c": 7.042, "beta": 102.56}, "sites": [["Ca", "2a", 0, 0, 0], ["Ca", "4i", 0.3316, 0, 0.6678], ["Th", "2c", 0, 0, 0.5], ["Pu", "4i", 0.3323, 0, 0.1628], ["N", "4i", 0.1647, 0, 0.6083], ["N", "4i", 0.174, 0, 0.0632], ["N", "4i", 0.4935, 0, 0.2577]], "relaxed_in": "r²SCAN", "starting_structure": "a calculated one from the Alexandria database"}, "values": {"mean_charges_e": {"Ca": 1.46, "Th": 2.31, "Pu": 2.0, "N": -1.78}, "charges_of_unlike_sites_e": {"N1": -1.78, "N2": -1.72, "N3": -1.85}, "mean_basin_volumes_Å3": {"Ca": 12.6, "Th": 18.6, "Pu": 17.1, "N": 16.3}}, "ground_state": {"method": "r²SCAN", "program": "our DFT code", "energy_above_hull_meV_per_atom": 13, "magnetic_order": "ferromagnetic", "kind_of_order_is_decided_in_this_method": false}, "notes_on_the_results": {"notes": ["The remaining notes are on the crystal's structure and ground state.", "The ground state's moments on plutonium are the spins alone, without the orbital moments that spin–orbit coupling brings. The real moments on plutonium, and their order, may be quite different, or they may vanish.", "The magnetic order is undecided, since the lowest states are too close to rank with confidence.", "The gap depends on the order: in r²SCAN and on the same k-points, another state, with opposed spins and no net moment, has a gap that is 0.25 eV wider."]}, "run_times": {"this_property": ["Our DFT code, r²SCAN single point with Bader charges (12 atoms, 240 k-points, spin-polarised): 43 s on 16 vCPUs (Intel Xeon)."]}}